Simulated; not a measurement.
{"formula": "MnBrCl2", "space_group": "C2/m", "property": "relaxed structure and formation energy", "method": {"name": "r²SCAN+U+rVV10 (U = 1.7 eV on Mn)", "program": "dft", "known_error": "On oxides and halides with a U in our tests, it missed measured formation enthalpies by 0.03 eV per atom and volumes by 2% on average. Its competing phases and elements may have used any of our builds. Put on one zero, their energies agreed within 0.13 meV per atom in nine of ten, but about one magnetic run in fifty ended in another state."}, "notes": ["A learned potential took the relaxation's first steps, and DFT finished it. No distortion of lower symmetry was looked for, except any that an order of spins or orbitals brings, so the crystal may be unstable against one.", "The hull is built from a list of measured and predicted phases of these elements, in the same method. Most of those were relaxed by a learned potential and then loosely by DFT, which in a few left the potential's cell as it was.", "The energies of the metals with a U, and of O₂, F₂ and Cl₂, each have a shift that is fitted to measured formation enthalpies.", "The formation energy is relative to Mn's fitted energy, solid Br₂ and Cl₂'s fitted energy.", "In our tests on five chlorides and bromides, the gap in r²SCAN with a U was up to 1.5 eV too narrow.", "r²SCAN+U+rVV10 can choose the wrong magnetic order, or give one to a crystal that really has none."], "caution": "Some of these results are doubtful; see the notes after them.", "structure": {"cell": {"a": 6.398, "b": 10.441, "c": 6.03, "beta": 97.39}, "sites": [["Mn", "4g", 0, 0.1746, 0], ["Br", "4i", 0.1615, 0, 0.2461], ["Cl", "8j", 0.178, 0.3233, 0.228]], "relaxed_in": "r²SCAN+U+rVV10 (U = 1.7 eV on Mn)", "before_relaxation": {"source": "a calculated one, made by putting other elements into a structure from the Materials Project or the Crystallography Open Database and relaxing it with the learned potential PET-OMat", "space_group": "C2/m", "cell": {"a": 6.612, "b": 10.678, "c": 7.022, "beta": 90.37}, "sites": [["Mn", "4g", 0, 0.1741, 0], ["Br", "4i", 0.1173, 0, 0.2079], ["Cl", "8j", 0.1479, 0.3149, 0.1945]]}}, "values": {"formation_energy_eV_per_atom": -1.127, "energy_above_hull_meV_per_atom": 99, "band_gap_eV": 0.89, "gap_is_direct": false, "least_direct_gap_eV": 1.02, "density_g_per_cm3": 3.42, "volume_Å3_per_atom": 24.97, "magnetic_order": "antiferromagnetic", "kind_of_order_is_decided_in_this_method": true, "net_moment_μB_per_formula_unit": 0.0, "dimensions_of_bonding": 2, "is_polar": false, "nearest_neighbours_Å": {"Mn–Cl": 2.28, "Mn–Br": 2.49}, "neighbours": {"Mn": "4 Cl (2 at 2.28 and 2 at 2.62 Å) and 2 Br at 2.49 Å [MnCl₄Br₂ octahedron, uneven bonds, angles 86 to 94°]", "Br": "2 Mn at 2.49 Å (94° apart)", "Cl": "2 Mn at 2.28 and 2.62 Å (93° apart)"}, "shortest_distances_of_other_pairs_Å": {"Mn–Mn": 3.57}, "lowest_mixture_of_other_formulas": [{"formula": "MnCl2", "space_group": "R-3m", "share_of_atoms": 0.75, "formation_energy_eV_per_atom": -1.635, "structure_is_from": "the Materials Project"}, {"formula": "Br2", "share_of_atoms": 0.25}], "energy_above_that_mixture_meV_per_atom": 99}, "notes_on_the_results": {"notes": ["Through its 2 Br and 4 Cl, Mn shares edges with 3 Mn.", "The strongest bonds, judged by their lengths, form layers, and the shortest contact between those is Cl–Cl at 3.63 Å.", "Another structure of this formula, one from Alexandria in space group P2_1/c, lies 23 meV per atom above the crystal.", "Occupations of the d shells' natural orbitals, out of 1 for each spin, with U = 1.7 eV on Mn: Mn, majority 1.00 × 3, 0.99, 0.65 and minority 0.25, 0.14, 0.07, 0.05 × 2.", "The electrons with a U may settle in several states, and this is the lowest that a search found in this cell.", "The band gap is indirect, from the zone-boundary point k = (0, 0, 0.5) to the zone-boundary point k = (0, 1, 0.5). The least direct gap lies at Γ. Here k is in the reciprocal axes of the conventional cell."]}, "run_times": {"relaxation_and_ground_state": ["r²SCAN+U+rVV10 single point, 6 runs (8 atoms, spin-polarised): from 10 s (3×3×3 k-mesh, light settings) to 25 s (96 k-points, light settings) on 4 vCPUs (Intel Xeon), summing to 99 s.", "r²SCAN+U+rVV10 single point, 20 runs (spin-polarised): from 5 s (8 atoms, 144 k-points, light settings) to 28 s (16 atoms, 64 k-points, light settings) on 16 vCPUs (Intel Xeon), summing to 4.4 min.", "r²SCAN+U+rVV10 search for the lowest filling of the orbitals, 2 runs (8 atoms, spin-polarised, light settings): 17 s (18 k-points) and 34 s (12 k-points) on 4 vCPUs (Intel Xeon).", "r²SCAN+U+rVV10 relaxation, 5 runs (8 atoms, spin-polarised): from 10 s (96 k-points, 2 steps) to 27 s (192 k-points, 2 steps) on 16 vCPUs (Intel Xeon), summing to 90 s.", "r²SCAN+U+rVV10 single point with band energies, 2 runs (8 atoms, 192 k-points, spin-polarised): 20 s (bands at 60 k-points) and 35 s (bands at 196 k-points) on 16 vCPUs (Intel Xeon).", "Together these used 2.0 vCPU-hours."]}}